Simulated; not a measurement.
{"formula": "Rh2MnSb", "space_group": "Fm-3m", "property": "magnetic ground state among collinear orders", "method": {"name": "r²SCAN", "program": "dft", "known_error": "On metals of V to Ni other than oxides and halides in our tests, it told rightly whether a magnet has a net moment or is an antiferromagnet in 82 of 96, made strong magnets' net moments 14% too large on average, and gave moments to 13 of 22 that have no magnetic order. Its competing phases and elements may have used any of our builds. Put on one zero, their energies agreed within 0.13 meV per atom in nine of ten, but about one magnetic run in fifty ended in another state."}, "notes": ["The moments are spins alone, and a site's is that within a sphere whose radius is about 0.4 of its atom's shortest bond.", "The values with spin–orbit coupling rest on a further run, with no atom moved and the spins started along c. All the others leave it out.", "Moments that are too large can reverse the polarisation's sign, as they do in iron.", "In our tests r²SCAN made most magnetic metals' net moments too large, a few by over half. A weak moment can be several times too large, and even a large one may not be real."], "caution": "Some of these results are doubtful; see the notes after them.", "structure": {"cell": {"a": 6.281}, "sites": [["Rh", "8c", 0.25, 0.25, 0.25], ["Mn", "4a", 0, 0, 0], ["Sb", "4b", 0.5, 0.5, 0.5]], "relaxed_in": "r²SCAN", "starting_structure": "a calculated one from the Alexandria database"}, "values": {"magnetic_order": "ferromagnetic", "kind_of_order_is_decided_in_this_method": true, "net_moment_μB_per_formula_unit": 5.52, "magnetisation_T": 1.04, "site_moments_μB": {"Rh": 0.64, "Mn": 4.08, "Sb": 0.05}, "spin_polarisation_at_fermi_level_percent": -26, "with_spin_orbit": {"sizes_of_spin_moments_μB": {"Rh": 0.65, "Mn": 4.08}, "net_spin_moment_μB_per_formula_unit": 5.53}, "without_it_on_the_same_k_points": {"sizes_of_spin_moments_μB": {"Rh": 0.65, "Mn": 4.08}, "net_spin_moment_μB_per_formula_unit": 5.54}, "list_of_orders": [{"order": "parallel spins", "energy_meV_per_magnetic_atom": 0}, {"order": "spins opposed in 1/4 of the Mn–Mn pairs at 4.44 Å and half at 6.28 Å", "energy_meV_per_magnetic_atom": 63}, {"order": "spins opposed in 2/3 of the Mn–Mn pairs at 4.44 Å and 1/3 at 6.28 Å", "energy_meV_per_magnetic_atom": 121}, {"order": "spins opposed in half of the Mn–Mn pairs at 4.44 Å and all at 6.28 Å", "energy_meV_per_magnetic_atom": 125}]}, "ground_state": {"method": "r²SCAN", "program": "dft", "energy_above_hull_meV_per_atom": 61}, "notes_on_the_results": {"notes": ["By their coarse meshes of k-points, the list's energies can be several meV off.", "The polarisation is averaged over about 0.1 eV, and is negative since it favours the minority spin.", "Another structure of this formula, one from Alexandria in space group I4/mmm, lies 32 meV per atom below the crystal.", "This is the lowest state found from six collinear starts. The list's distances and energies, per Mn, are from rougher runs with fewer k-points, on the structure relaxed from parallel spins. With the two compared states relaxed and with the full k-points, the best other state of short period (spins opposed in half of the pairs at 4.44 Å and all at 6.28 Å) lies 126 meV per Mn higher. An order that turns over less often, as with two layers up and two down, or unevenly, as with one spin in four, lies closer to parallel spins, at +58 meV per Mn with the full k-points, but isn't counted as the best other state. The list leaves out further states, from +144 up."]}}